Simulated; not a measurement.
{"kind": "the pinning of a ferroelectric domain wall by a point defect", "material": "AlN", "phase": "wurtzite (P6₃mc), whose non-polar parent has flat hexagonal layers. That phase is assumed, and needn't be the stable one, nor switch in practice", "condition": "a bulk crystal strained across its polar axis, by −2% in both directions, with c relaxed, as in a film", "wall": "180° wall on (21-30), an IDB* with a kink every 2½ cells, whose step moves those kinks", "defect": "Si in place of Al, with a charge of +1", "site": "at (0.333, 0.667, 0) of the non-polar parent's cell", "method": "Plane-wave PAW DFT at 0 K, with no applied field and no zero-point energy, in our DFT code, whose builds are named with the runs below. The main method is r²SCAN+rVV10, on whose forces the structures were relaxed. The periodic cell has 216 sites and two walls, and is 27 Å long. Its vectors are held at the clean cell's, midway through a step. The defect repeats every 8.0 Å along the wall, one to 81 Å², and every energy is for that area. A uniform background balances its charge, with no correction. Its images make a charged sheet, whose field can attract a wall that is more polarisable than a domain. One wall was put at 8 places, 1.0 Å apart. At each, the defect began on its own site, wherever the switching had carried that, and its diffusion wasn't searched. Deep in a domain the defect lies 8.3 Å or more from either wall. Each time DFT relaxed it, the learned potential PET-MAD then relaxed 11 shaken copies, and DFT tried the lowest other forms that it found, and those from the wall's other places, if any. A wall's stated distance leaves out any slide or lean of under a fifth of a step. At its lowest place, the host's moves and any empty site count from a clean cell whose wall lies only about there, which can shift them by 0.1 Å or more. A climbing elastic band joins each place to the next. It began on the clean wall's path, and on another too where PET-MAD found a lower one from other orders of the moving rows. The values in r²SCAN, PBEsol, LDA and HSE06 are single points on the main method's structures, stretched to each one's own lattice, which tend to agree better than separate relaxations would. Our DFT code's energies are on a shifted 2×2×1 k-mesh, at a cutoff of 540 eV (510 in HSE06). Its search for lower electronic states was on for each of those points, which were closed shells, without spin.", "numerical_checks": "For 55 cases in AlN, GaN and ZnO, a cell of 1.5 or 2 times the area, with longer columns, changed 54 bindings by 0.012 eV on average (7% of their mean size, and 0.15 eV at most, though some under 0.04 eV rose by half or more), and one by 0.22 eV, or 46% (GaN's N vacancy with a charge of +3, which took another form in the wider cell). But the barrier through the defect, less the clean wall's, fell in 46 of the 47 that have one, on average by about 100% of its mean size, and in nine enough to change its sign. For three defects in PbTiO₃, at 2.25 times the area, those two changes were 27% and 87%. For six at HfO₂'s Pbca wall, at twice the area, they were 7% and 104%, and for a charged vacancy the second changed sign. At another of HfO₂'s (010) walls three bindings fell by 8 to 38%, most for a charged vacancy that had held the wall partway through a step. So barriers, and such bindings, hold only for the cell that is named. Other walls of fluorites, and the niobates, hadn't been compared so. In 16 cases VASP's bindings on the same structures differed by 4% on average. Three times as many shaken copies changed none of 15 defects in AlN, HfO₂ and PbTiO₃ by over 1 meV, but shakes can miss a lower form altogether. Only fluorites can have had such starts, and the method says if they did. ", "series": ["The 180° wall on (21-30), an IDB* with a kink every 2½ cells, whose step moves those kinks, in AlN, a bulk crystal strained across its polar axis, by −2% in both directions, with c relaxed, as in a film, with a defect at (0.333, 0.667, 0) of the non-polar parent's cell, in a supercell of 216 sites, changing the defect", "The 180° wall on (21-30), an IDB* with a kink every 2½ cells, whose step moves those kinks, in AlN, with Si in place of Al, with a charge of +1, at (0.333, 0.667, 0) of the non-polar parent's cell, changing the biaxial strain"], "lab_check": "No measured barrier or binding energy was found, nor any directly measured wall energy, so those are unchecked. The main method met five of six marks on walls' structure and gap, which were set beforehand. At GaN's (10-10) wall one domain's Ga layers lie 7.5 pm along c from the other's N layers, against a measured 8 ± 1 (7% less), and the wall expands by 4.7 pm, against 0 ± 4, which is the miss (1.7% of the planes' spacing; Labat et al., doi:10.1021/acsnano.5b03857). That plane is lower than (11-20), as is seen. The gap there is unchanged within 0.4%, where luminescence suggests a fall of 0.55% (arXiv:1607.04036). That met its mark only barely, so small changes of a gap shouldn't be trusted. In GaN with 31% Sc, the steps between facing columns are 2% larger for the metals, and 15% smaller for N, than those imaged in a film that its authors modelled at that share (arXiv:2312.08645).", "frame": "The wall lies in the xy plane, with the domain A above it and B below, and a step moves it upwards, so that B grows. From the non-polar parent, A's cations are shifted against its anions towards +x, and B's towards −x, and at a 90° wall both towards +z as well. A row is a line of atoms along x.", "meanings": "The binding energy is how far the lowest of the wall's places lies below the defect deep in the domain that it prefers. It's about zero or negative for a defect that repels the wall. The highest climb is the largest rise from any place to a later one as the wall passes, where steps beyond those calculated are taken to have the clean barrier.", "binding_energy_eV": {"r²SCAN+rVV10": 0.105, "r²SCAN": 0.104, "PBEsol": 0.102, "LDA": 0.103, "HSE06": 0.106}, "energy_deep_in_B_less_that_deep_in_A_eV": {"r²SCAN+rVV10": 0.0, "r²SCAN": 0.0, "PBEsol": 0.0, "LDA": 0.0, "HSE06": 0.0}, "clean_wall's_barrier_eV": {"r²SCAN+rVV10": 1.251, "r²SCAN": 1.248, "PBEsol": 1.161, "LDA": 1.209, "HSE06": 1.235}, "barrier_of_the_step_through_the_defect_upwards_and_downwards_eV": {"r²SCAN+rVV10": [1.83, 1.83], "r²SCAN": [1.832, 1.831], "PBEsol": [1.698, 1.697], "LDA": [1.75, 1.749], "HSE06": [1.835, 1.835]}, "highest_climb_to_pass_the_defect_upwards_and_downwards_eV": {"r²SCAN+rVV10": [1.83, 1.864], "r²SCAN": [1.832, 1.862], "PBEsol": [1.698, 1.735], "LDA": [1.75, 1.792], "HSE06": [1.835, 1.868]}, "agreement": "The methods agree on the sign of the defect's binding energy to the wall, and span 4% of the largest value. The methods agree on the sign of the barrier of the step through the defect, as the mean of its two directions, less the clean wall's, and span 11% of the largest value. The methods agree on the sign of the highest climb to pass the defect, in the harder direction, less the clean wall's barrier, and span 9% of the largest value.", "as_the_wall_passes": {"states": ["defect deep in A", "wall 3.3 Å below the defect", "top of band 1", "wall 2.3 Å below the defect", "top of band 2", "wall 1.3 Å below the defect", "top of band 3", "wall 0.3 Å below the defect", "top of band 4", "wall 0.7 Å above the defect", "top of band 5", "wall 1.7 Å above the defect", "top of band 6", "wall 2.7 Å above the defect", "top of band 7", "wall 3.7 Å above the defect", "defect deep in B"], "energies_eV": {"r²SCAN+rVV10": [0.0, 0.041, 1.26, -0.026, 1.184, -0.004, 1.226, -0.072, 1.759, -0.071, 1.115, -0.105, 1.153, -0.055, 1.222, 0.015, 0.0], "r²SCAN": [0.0, 0.041, 1.257, -0.026, 1.182, -0.007, 1.22, -0.074, 1.757, -0.074, 1.113, -0.104, 1.151, -0.054, 1.22, 0.015, 0.0], "PBEsol": [0.0, 0.036, 1.167, -0.028, 1.095, -0.001, 1.141, -0.065, 1.633, -0.065, 1.028, -0.102, 1.066, -0.053, 1.131, 0.014, 0.0], "LDA": [0.0, 0.037, 1.213, -0.028, 1.139, 0.005, 1.192, -0.061, 1.689, -0.06, 1.074, -0.103, 1.112, -0.053, 1.178, 0.014, 0.0], "HSE06": [0.0, 0.039, 1.245, -0.027, 1.169, -0.006, 1.21, -0.074, 1.762, -0.073, 1.098, -0.106, 1.137, -0.055, 1.206, 0.014, 0.0]}}, "in_r²SCAN+rVV10": {"clean_wall_energy_mJ_per_m2": 322, "single_domain": {"lattice_Å": {"a": 3.042, "c": 5.026}, "tensile_stress_GPa": {"a": -10.6, "c": 0.0}, "change_of_polarisation_as_the_wall_passes_by_Berry_phases_µC_per_cm2": 289.3}, "deep_in_A": {"Si in place of Al": {"distances_to_the_nearest_counter_ions_Å": [1.75, 1.76, 1.76, 1.78, 3.15], "Bader_charge": 3.17}, "furthest_move_of_a_host_atom": "N, by 0.11 Å"}, "deep_in_B": {"Si in place of Al": {"distances_to_the_nearest_counter_ions_Å": [1.75, 1.75, 1.76, 1.78, 3.15], "Bader_charge": 3.17}, "furthest_move_of_a_host_atom": "N, by 0.12 Å"}, "at_the_lowest_of_the_wall's_places": {"Si in place of Al": {"distances_to_the_nearest_counter_ions_Å": [1.74, 1.74, 1.76, 1.77, 3.16], "Bader_charge": 3.18}, "furthest_move_of_a_host_atom": "N, by 0.11 Å"}}, "from_the_last_filled_level_to_the_first_empty_one_on_the_k-mesh_deep_in_A_deep_in_B_and_at_the_lowest_place_eV": {"about": "The charged sheet bends the bands across this cell, which can narrow these by 1 eV or more, and in a squat cell its images can widen them. So they're neither the crystal's gap nor a lone defect's level.", "r²SCAN+rVV10": [5.46, 5.45, 5.41], "HSE06": [6.18, 6.18, 6.17], "with_the_walls_and_no_defect": {"r²SCAN+rVV10": 5.92, "HSE06": 6.68}}, "structure_in_r²SCAN+rVV10": {"about": "The atoms within 3.9 Å of the defect at the lowest of the wall's places, in Å from it.", "atoms": ["Si 0.000 0.000 0.000", "N 0.586 1.613 0.280", "N 0.590 -1.089 1.223", "N 0.589 -0.555 -1.564", "N -1.768 -0.003 -0.002", "Al 0.007 -2.849 0.952", "Al -0.004 2.861 -1.011", "Al -2.485 1.718 0.291", "Al -2.489 -1.174 1.306", "Al -0.004 0.584 -2.990", "Al -0.005 -2.322 -1.986", "Al -2.503 -0.590 -1.681", "Al 2.548 1.697 0.286", "Al 2.543 -1.160 1.290", "Al 2.531 -0.582 -1.659", "N 3.160 -0.006 -0.004", "Al 0.711 2.304 2.053", "Al 0.705 -0.552 3.054", "N 0.088 1.152 3.337", "N -1.883 -2.856 0.958", "N 0.631 2.295 -2.653", "N -1.885 0.572 -2.979", "N -1.875 2.872 -1.003", "N -1.884 -2.308 -1.988", "N 0.638 -3.477 -0.661", "N -2.392 2.300 2.036"]}, "run_times": ["r²SCAN+rVV10 relaxation of the unit cell in our DFT code, with starts or steps proposed by the learned potential PET-MAD, and its Berry phases, 2 runs (4 atoms): 26 to 32 s each on 8 vCPUs (AMD EPYC).", "r²SCAN+rVV10 relaxations and elastic bands of a clean wall in our DFT code, with starts or steps proposed by the learned potential PET-MAD (108 atoms): 1,051 s on 8 vCPUs (AMD EPYC).", "r²SCAN+rVV10 single points in our DFT code, with a search for lower electronic states (108 atoms): 88 s on 8 vCPUs (AMD EPYC).", "r²SCAN+rVV10 relaxations and elastic bands of the clean wall in the defect's cell, in our DFT code, with starts or steps proposed by the learned potential PET-MAD (216 atoms): 2,260 s on 16 vCPUs (AMD EPYC).", "r²SCAN+rVV10 relaxations of the defect with the wall at one place, in our DFT code, with starts or steps proposed by the learned potential PET-MAD, 10 runs (216 atoms): 109 to 312 s each on 16 vCPUs (AMD EPYC, Intel Xeon).", "r²SCAN+rVV10 relaxations in our DFT code, where the defect's forms at the wall's places differed, from each other's: 5 s on 16 vCPUs (AMD EPYC).", "r²SCAN+rVV10 elastic bands of one step of the wall, in our DFT code, with starts or steps proposed by the learned potential PET-MAD, 7 runs (216 atoms): 602 to 1,495 s each on 16 vCPUs (AMD EPYC, Intel Xeon).", "r²SCAN+rVV10 single points in our DFT code, with a search for lower electronic states, 2 runs (216 atoms): 240 to 1,236 s each on 16 vCPUs (AMD EPYC, Intel Xeon).", "r²SCAN relaxation of the unit cell in our DFT code, with starts or steps proposed by the learned potential PET-MAD, and its Berry phases, 2 runs (4 atoms): 22 to 27 s each on 8 vCPUs (AMD EPYC).", "r²SCAN single points in our DFT code, with a search for lower electronic states, 2 runs (216 atoms): 301 to 1,336 s each on 16 vCPUs (Intel Xeon).", "PBEsol relaxation of the unit cell in our DFT code, with starts or steps proposed by the learned potential PET-MAD, and its Berry phases, 2 runs (4 atoms): 20 to 27 s each on 8 vCPUs (AMD EPYC).", "PBEsol single points in our DFT code, with a search for lower electronic states, 2 runs (216 atoms): 172 to 730 s each on 16 vCPUs (AMD EPYC, Intel Xeon).", "LDA relaxation of the unit cell in our DFT code, with starts or steps proposed by the learned potential PET-MAD, and its Berry phases, 2 runs (4 atoms): 17 to 25 s each on 8 vCPUs (AMD EPYC).", "LDA single points in our DFT code, with a search for lower electronic states, 2 runs (216 atoms): 346 to 640 s each on 16 vCPUs (AMD EPYC, Intel Xeon).", "HSE06 relaxation of the unit cell in our DFT code, with starts or steps proposed by the learned potential PET-MAD, 2 runs (4 atoms): 19 to 24 s each on 8 vCPUs (AMD EPYC).", "HSE06 single points in our DFT code, with a search for lower electronic states (216 atoms): 5,273 s on 16 vCPUs (Intel Xeon).", "HSE06 single points in our DFT code, with a search for lower electronic states (216 atoms): 178 s on one H100."]}